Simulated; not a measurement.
{"formula": "MgAg8", "space_group": "I4/mmm", "property": "plasma frequency and Fermi velocity", "method": {"name": "r²SCAN", "program": "The DFT code and BoltzTraP2 26.3.1", "known_error": "In our tests on 28 metals, its plasma frequencies missed the measured ones by 13% in the median and were mostly too high, most of all in the magnets Fe and FeSn, at 1.7 and 2.6 times the measured."}, "notes": ["BoltzTraP2 interpolated the bands from 2112 irreducible k-points. The sums over the Fermi surface are at 300 K, without spin–orbit coupling. The plasma frequency is Drude's, unscreened. All electrons are taken to have one mean free path λ, which isn't calculated. Correlations that make electrons heavier are left out."], "values": {"plasma_frequency_eV": 7.9, "rms_fermi_velocity_1e5_m_per_s": 12.5, "resistivity_times_mean_free_path_1e-16_ohm_m2": 10.4, "lowest_plasma_frequency_eV": 7.86, "highest_plasma_frequency_eV": 7.98, "resistivity_times_mean_free_path_along_best_axis_1e-16_ohm_m2": 10.1, "resistivity_times_mean_free_path_along_worst_axis_1e-16_ohm_m2": 10.5}, "structure": {"cell": {"a": 8.699, "c": 4.128}, "sites": [["Mg", "2a", 0, 0, 0], ["Ag", "8h", 0.3335, 0.3335, 0], ["Ag", "8i", 0.333, 0, 0]], "relaxed_in": "r²SCAN", "starting_structure": "a calculated one from the Alexandria database"}, "ground_state": {"method": "r²SCAN", "program": "dft", "energy_above_hull_meV_per_atom": 4, "magnetic_order": "none"}, "notes_on_the_results": {"notes": ["The plasma frequency is 7.86 eV in the ab plane and 7.98 along c, with a root mean square of 7.90. On their own k-mesh, these sums have 0.26 states per eV and atom at the Fermi level.", "The resistivity times λ is 10.5 × 10⁻¹⁶ Ω m² in the ab plane and 10.1 along c, with a harmonic mean of 10.4."]}, "run_times": {"this_property": ["r²SCAN single point with band energies (9 atoms, 320 k-points, bands at 78 k-points): 19 s on 4 vCPUs (AMD EPYC).", "r²SCAN single point with band energies, 10 runs (9 atoms, 320 k-points): from 9 s (bands at 134 k-points) to 22 s (bands at 828 k-points) on 16 vCPUs, summing to 2.6 min.", "BoltzTraP2, band interpolation and Boltzmann transport, 5 runs (9 atoms, 7 bands): from 15 s (78 irreducible k-points) to 64 s (2,112 irreducible k-points) on 4 vCPUs (AMD EPYC), summing to 2.3 min.", "Together these used 52 vCPU-minutes."]}}